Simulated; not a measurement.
{"formula": "BaInSn3", "space_group": "Cmcm", "property": "plasma frequency and Fermi velocity", "method": {"name": "r²SCAN", "program": "The DFT code and BoltzTraP2 26.3.1", "known_error": "In our tests on 28 metals, its plasma frequencies missed the measured ones by 13% in the median and were mostly too high, most of all in the magnets Fe and FeSn, at 1.7 and 2.6 times the measured."}, "notes": ["BoltzTraP2 interpolated the bands from 5491 irreducible k-points. The sums over the Fermi surface are at 300 K, without spin–orbit coupling. The plasma frequency is Drude's, unscreened. All electrons are taken to have one mean free path λ, which isn't calculated. Correlations that make electrons heavier are left out.", "The remaining notes are on the crystal's structure and ground state.", "r²SCAN puts grey tin, the reference for Sn, about 0.1 eV per atom too far below white tin, the metal (against the real difference in Mehl et al., arXiv:2010.07168). So a metal's formation energy can be about 0.1 eV too high for each Sn atom, as our fit to measured intermetallics also finds, with a wide scatter. That changes its energy above the hull only where elemental Sn is a competing phase."], "structure": {"cell": {"a": 7.854, "b": 10.696, "c": 7.618}, "sites": [["Ba", "4c", 0, 0.244, 0.25], ["In", "4c", 0, 0.6211, 0.25], ["Sn", "4c", 0, 0.8898, 0.25], ["Sn", "8e", 0.2585, 0, 0]], "relaxed_in": "r²SCAN", "starting_structure": "a calculated one from the Alexandria database"}, "values": {"plasma_frequency_eV": 4.96, "rms_fermi_velocity_1e5_m_per_s": 9.21, "resistivity_times_mean_free_path_1e-16_ohm_m2": 20.1, "lowest_plasma_frequency_eV": 1.51, "highest_plasma_frequency_eV": 6.0, "resistivity_times_mean_free_path_along_best_axis_1e-16_ohm_m2": 13.7, "resistivity_times_mean_free_path_along_worst_axis_1e-16_ohm_m2": 145}, "ground_state": {"method": "r²SCAN", "program": "dft", "energy_above_hull_meV_per_atom": 41, "magnetic_order": "none"}, "notes_on_the_results": {"notes": ["The plasma frequency is 6.00 eV along a, 5.97 along c and 1.51 along b, with a root mean square of 4.96. On their own k-mesh, these sums have 0.36 states per eV and atom at the Fermi level.", "The resistivity times λ is 13.7 × 10⁻¹⁶ Ω m² along a, 14.4 along c and 145 along b, with a harmonic mean of 20.1."]}, "run_times": {"this_property": ["r²SCAN single point with band energies, 13 runs (10 atoms, 144 k-points): from 10 s (bands at 50 k-points) to 85 s (bands at 2,016 k-points) on 16 vCPUs (AMD EPYC), summing to 9.1 min.", "BoltzTraP2, band interpolation and Boltzmann transport, 5 runs (10 atoms): from 5 s (6 bands, 50 irreducible k-points) to 24 s (5 bands, 2,016 irreducible k-points) on 4 vCPUs (AMD EPYC), summing to 56 s.", "BoltzTraP2, band interpolation and Boltzmann transport (10 atoms, 5 bands, 5,491 irreducible k-points): 96 s on 32 vCPUs (AMD EPYC).", "Together these used 3.3 vCPU-hours."]}}